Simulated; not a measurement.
{"formula": "YCuAuGe2", "space_group": "I-4m2", "property": "plasma frequency and Fermi velocity", "method": {"name": "r²SCAN", "program": "The DFT code and BoltzTraP2 26.3.1", "known_error": "In our tests on 28 metals, its plasma frequencies missed the measured ones by 13% in the median and were mostly too high, most of all in the magnets Fe and FeSn, at 1.7 and 2.6 times the measured."}, "notes": ["BoltzTraP2 interpolated the bands from 210 irreducible k-points. The sums over the Fermi surface are at 300 K, without spin–orbit coupling. The plasma frequency is Drude's, unscreened. All electrons are taken to have one mean free path λ, which isn't calculated. Correlations that make electrons heavier are left out."], "structure": {"cell": {"a": 4.145, "c": 10.59}, "sites": [["Y", "2a", 0, 0, 0], ["Cu", "2c", 0, 0.5, 0.25], ["Au", "2d", 0, 0.5, 0.75], ["Ge", "4e", 0, 0, 0.3862]], "relaxed_in": "r²SCAN", "starting_structure": "a calculated one from the Alexandria database"}, "values": {"plasma_frequency_eV": 4.57, "rms_fermi_velocity_1e5_m_per_s": 8.58, "resistivity_times_mean_free_path_1e-16_ohm_m2": 20.8, "lowest_plasma_frequency_eV": 4.1, "highest_plasma_frequency_eV": 4.79, "resistivity_times_mean_free_path_along_best_axis_1e-16_ohm_m2": 20.1, "resistivity_times_mean_free_path_along_worst_axis_1e-16_ohm_m2": 22.4}, "ground_state": {"method": "r²SCAN", "program": "dft", "energy_above_hull_meV_per_atom": 50, "magnetic_order": "none"}, "notes_on_the_results": {"notes": ["The plasma frequency is 4.79 eV in the ab plane and 4.10 along c, with a root mean square of 4.57. On their own k-mesh, these sums have 0.20 states per eV and atom at the Fermi level.", "The resistivity times λ is 20.1 × 10⁻¹⁶ Ω m² in the ab plane and 22.4 along c, with a harmonic mean of 20.8."]}, "run_times": {"this_property": ["r²SCAN single point with band energies, 3 runs (5 atoms, 512 k-points): from 16 s (bands at 89 k-points) to 30 s (bands at 320 k-points) on 4 vCPUs (AMD EPYC), summing to 69 s.", "BoltzTraP2, band interpolation and Boltzmann transport, 2 runs (5 atoms, 2 bands): 7 s (89 irreducible k-points) and 9 s (210 irreducible k-points) on 4 vCPUs (Intel Xeon).", "Together these used 5.7 vCPU-minutes."]}}